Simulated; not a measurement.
{"formula": "Tl7Sb2", "space_group": "Im-3m", "property": "Mössbauer parameters", "of": {"nucleus": "121Sb"}, "method": {"name": "r²SCAN+rVV10", "program": "dft", "known_error": "In our tests its isomer shifts missed 16 measured ones by 0.5 mm/s on average, and its quadrupole couplings missed 83 measured ones of various elements, three of them Sb's, by 10% in the median."}, "notes": ["The parameters are for atoms at rest. Velocities are for the γ ray of 37.13 keV. The coupling is eQVzz, for the ground level's tabulated quadrupole moment Q of −543 mb (Stone, IAEA, INDC(NDS)-0833, 2021).", "The isomer shift is against InSb, from the density at the nucleus by a straight line that is fitted to the measured shifts of 16 sites. In our tests that line put InSb itself at +0.47 mm/s, and not at zero. How well it ranks similar crystals hasn't been tested.", "Spin–orbit coupling is left out, which can move the gradients at and beside Tl and Sb. In our tests it moved some heavy elements' by next to nothing, and Bi's in Bi₂Se₃ by over half."], "values": {"sites": {"Sb": {"isomer_shift_mm_per_s": -1.83, "quadrupole_coupling_mm_per_s": null}}}, "structure": {"cell": {"a": 11.706}, "sites": [["Tl", "2a", 0, 0, 0], ["Tl", "16f", 0.1702, 0.1702, 0.1702], ["Tl", "24h", 0, 0.35, 0.35], ["Sb", "12e", 0.3042, 0, 0]], "relaxed_in": "r²SCAN+rVV10", "starting_structure": "a calculated one from the Materials Project"}, "ground_state": {"method": "r²SCAN+rVV10", "program": "dft", "energy_above_hull_meV_per_atom": 7, "magnetic_order": "none"}, "notes_on_the_results": {"notes": ["At Sb the calculation gives a quadrupole coupling eQVzz of +0.32 mm/s, from Vzz = −0.74 along ⟨100⟩ (towards a neighbouring Tl) and η = 0 (a coarser mesh of k-points changes it by 0.35 mm/s), with Vzz in 10²¹ V/m². The mesh changes the quadrupole coupling by more than its size, so it isn't given as a value.", "By Löwdin's projections, Sb's valence shell holds 1.64 s and 3.26 p electrons, of which the p orbital along the axis of Vzz holds 1.09 electrons, and the two across it 1.08 each on average. These counts move charge from anions to cations, so they compare only between sites with like neighbours, and to about 0.03 electron. In our tests an imbalance of under 0.2 electron followed the gradient poorly. In a few test crystals an s electron was worth about −19 mm/s of shift, and a p electron +1."]}, "run_times": {"this_property": ["r²SCAN+rVV10 single point with electric field gradients, 2 runs (27 atoms): 15 s (4×4×4 k-mesh) and 16 s (5×5×5 k-mesh) on 16 vCPUs (AMD EPYC).", "r²SCAN+rVV10 single point (27 atoms, 5×5×5 k-mesh): 23 s on 16 vCPUs (AMD EPYC).", "Together these used 14 vCPU-minutes."]}}